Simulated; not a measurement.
{"formula": "Cs2HgPdCl6", "space_group": "I4/mmm", "property": "lattice thermal conductivity", "of": {"temperature_K": 300}, "method": {"name": "the phonons' Boltzmann equation with three-phonon, four-phonon and isotope scattering, and wave-like tunnelling between branches, on forces from r²SCAN+rVV10", "program": "The DFT code, phono3py 4.13 and FourPhonon 1.3, with our own scripts for the force constants", "known_error": "In our tests near 300 K, some in PBEsol, crystals that were too anharmonic for this method or had imaginary modes came out at 0.3 to 4 times the measured value."}, "notes": ["An element's sites are numbered in the order in which the structure lists them.", "Wavevectors q are in the reciprocal axes of the conventional cell.", "The values leave out spin–orbit coupling.", "The remaining notes are on the crystal's structure and ground state.", "In our tests on compounds of Rh, Ir, Pd, Pt or Au with oxygen or a halogen, the gap in r²SCAN+rVV10 was typically 30 to 50% narrower than HSE06's, which may itself be too wide."], "caution": "Some of these results are doubtful; see the notes after them.", "structure": {"cell": {"a": 7.387, "c": 10.592}, "sites": [["Cs", "4d", 0, 0.5, 0.25], ["Hg", "2a", 0, 0, 0], ["Pd", "2b", 0, 0, 0.5], ["Cl", "4e", 0, 0, 0.2225], ["Cl", "8h", 0.2775, 0.2775, 0]], "relaxed_in": "r²SCAN+rVV10", "starting_structure": "a measured one from the Crystallography Open Database"}, "values": {"conductivity_W_per_m_K": null}, "ground_state": {"method": "r²SCAN+rVV10", "program": "dft", "energy_above_hull_meV_per_atom": 0, "magnetic_order": "none"}, "notes_on_the_results": {"notes": ["The conductivity isn't settled, since at 300 K the calculated widths of its phonons are on average 12.3% of their frequencies, and we trust this perturbation theory only up to 8%. Without four-phonon scattering, whose calculated rates are unsure once they are so high, the mean width would be 6.3%. The fitted force constants give no imaginary phonon.", "The solution itself came to 0.37 W/(m K), as a mean over directions. That and the figures below may be far off, and count as no values. In our tests, crystals that were too anharmonic mostly came out at 0.4 to 0.9 times their measured conductivities, but CuI at 4 times. The force constants were fitted to the forces in 82 randomly displaced supercells, with Born charges found by perturbation theory with r²SCAN.", "By direction, the solution came to 0.39 W/(m K) in the plane of a and b, and 0.33 along c.", "The heat capacity is 1.37 MJ/(m³ K). In displacements as large as classical thermal motion's, the cubic forces are 23% of the harmonic ones. The strongest bonds set that figure, which says little of a loosely held atom. Over all the modes, most of which carry little heat, the phonons' widths are on average 12.3% of their frequencies, and would be 6.3% without four-phonon scattering. Four-phonon collisions make 27% of the scattering of those that carry the heat.", "Half of the heat is carried by phonons below 27 cm⁻¹, and nine tenths below 77, in a spectrum that reaches 338 and whose widest gap runs from 160 to 246. Half is carried by free paths of over 5.0 nm, in modes that hold 0.89% of the heat capacity. Half is carried by phonons that are faster than 1.5 km/s, and half by those that live longer than 2.9 ps. These medians follow whichever modes still carry the heat, so more scattering can raise them.", "By frequency, in steps of 50 cm⁻¹ from zero, the shares of the heat are 78, 14, 1, 0, 0 and 5%, with 2% above 300. By branch, counted from the lowest at each wavevector, the first 6 carry 20, 26, 26, 2, 1 and 1%, and the other 24 together 24%.", "These are the 8 modes with the largest shares of the heat on this mesh of 810 wavevectors, each with its number of equivalent wavevectors, its frequency, speed and lifetime, and their joint share: branch 3 at q = (1/9, 0, 0), ×4, 14 cm⁻¹, 2.8 km/s, 18 ps, 6.8%; branch 3 at q = (1/9, 1/9, 0), ×4, 23 cm⁻¹, 3.1 km/s, 9.8 ps, 3.9%; branch 3 at q = (1/9, 0, 1/5), ×8, 22 cm⁻¹, 2.7 km/s, 5.3 ps, 3.7%; branch 2 at q = (1/9, 0, 0), ×4, 11 cm⁻¹, 2.1 km/s, 17 ps, 3.4%; branch 3 at q = (0, 0, 1/5), ×2, 19 cm⁻¹, 3.0 km/s, 9.5 ps, 2.6%; branch 2 at q = (1/9, 0, 1/5), ×8, 14 cm⁻¹, 1.8 km/s, 8.4 ps, 2.6%; branch 1 at q = (1/9, 0, 1/5), ×8, 14 cm⁻¹, 1.9 km/s, 6.5 ps, 2.1%; branch 2 at q = (1/9, 1/9, 1/5), ×8, 18 cm⁻¹, 1.9 km/s, 7.5 ps, 2.1%. The modes nearest Γ also stand for the longer waves that the mesh misses, so their shares, and those of the lowest frequencies, depend on the mesh. The four-phonon rates are sampled at random, so the lifetime and share of a mode that is scattered mostly that way can be far off.", "It would be 36% higher without four-phonon scattering, 1% higher with one isotope of each element, and the same by relaxation times. Tunnelling between modes gives 32% of it, or 0.12 W/(m K), which is left out of the shares of the heat above. Our own correction for the longest sound waves, which phono3py's mesh samples poorly, gives 9% of the conductivity. In grains of 100 nm, whose walls scatter every phonon, it is 0.34 W/(m K), or 92% as much. That includes 0.12 W/(m K) of tunnelling, which was calculated again with the walls' scattering added to the modes' widths. Of the heat in those grains, tunnelling aside, half is carried below 28 cm⁻¹ and nine tenths below 80, and the lowest three branches carry 70%. With tunnelling, the conductivity within such a grain is 0.36 W/(m K) along a, 0.36 along b and 0.31 along c. Tunnelling isn't calculated again for the mean values without four-phonon scattering and with one isotope of each element, but is held at 0.12 W/(m K).", "By the fitted force constants, the lowest optical mode at Γ is 39 cm⁻¹, moving the atoms mostly perpendicular to c, with 100% of its kinetic energy on Cl (100% on Cl2); and the lowest mode of the waves that double the cell, at the zone-boundary point q = (0, 0, 1), is 33 cm⁻¹, moving the atoms mostly perpendicular to c, with 55% of its kinetic energy on Hg, 21% on Cl (15% on Cl2), 13% on Pd and 11% on Cs. Under 40 cm⁻¹ the fit can be off by tens of cm⁻¹, and can hide a weak instability. A mode can be low because its atoms are heavy, so these shares needn't show which atom is held most loosely.", "At 300 K its phonons are strongly damped. Heat then also shifts their frequencies, which is left out, and can change the value by a third or more.", "A separate calculation of its harmonic spectrum, by frozen waves, found no imaginary mode at its own wavevectors."]}, "run_times": {"this_property": ["Drawing of randomly displaced supercells: 1 s on 4 vCPUs (AMD EPYC).", "r²SCAN+rVV10 single point, 86 runs: from 8 s (30 atoms, 9 k-points) to 23 s (50 atoms, 12 k-points) on 16 vCPUs (AMD EPYC), summing to 18 min.", "r²SCAN DFPT permittivity and Born charges with their ground state (10 atoms, 75 k-points, 6×6×6 k-mesh for the density and further k-points of its own for the field's response): 55 s on 16 vCPUs (AMD EPYC).", "phono3py and FourPhonon, phonon Boltzmann transport with three-phonon scattering and randomly sampled four-phonon processes, after a fit of force constants to given forces (10 atoms, 810 three-phonon q-points): 2.2 min on 16 vCPUs (AMD EPYC).", "Together these used 5.7 vCPU-hours."]}}